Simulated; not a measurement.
{"conductor": "NiAl (CsCl type)", "space_group": "Pm-3m (221)", "shape": "a free-standing (111) film with both faces ending in Al", "atoms_in_the_bare_cut's_repeat": "Al5Ni4", "nominal_thickness_nm_at_r²SCAN's_lattice": 0.74, "series": ["The (111) films of NiAl (CsCl type) with both faces ending in Al", "Conductors' bare films of about 0.7 nm in thickness"], "about": "The ballistic conductance counts the channels that are open along the current, with the atoms at rest. It's the most that this perfect periodic structure could pass, with ideal contacts, and isn't a resistivity: a real line conducts far less once it's longer than a mean free path, and roughness can scatter its surface's states most.", "method": "Plane-wave PAW DFT in VASP, in r²SCAN, PBEsol and RPBE, at 450 eV, with the datasets Al and Ni, about 15 Å of vacuum and no dipole correction. The structure is r²SCAN's, and in PBEsol and RPBE it's scaled evenly to that method's own bulk volume, without being relaxed again. The self-consistent run, which gives the work function, has a Gaussian smearing of 0.06 eV, and k-points that span 60 Å or more. In its fixed potential we took the bands and their slopes at 697 k-points in r²SCAN, on a mesh that is 3 times as fine near the Fermi level. Our own script then continued each level linearly across its cell of that mesh, found the chemical potential at 300 K, and averaged the number of open channels over the electrons' energies. The bulk's values are calculated likewise, along the same direction. The nominal thickness is that of a layer that holds the conductor's atoms at the bulk's mean volume for an atom. The excess energy is at 0 K, over as much of the bulk crystal as its atoms make, with the rest as Al metal. That is a lower bound, as the conductor may form a richer compound before it can stand beside that element. 1 fΩ m² is 10⁻¹⁵ Ω m², and one quantum is 77.5 µS.", "structure_found_by": "It's a flat cut through the crystal. It keeps r²SCAN's bulk lattice along its plane, in the shortest repeat. PBEsol relaxed all its atoms, both as cut and from a shaken start with no symmetry. The shaken one ended no lower, to within 5 meV, so r²SCAN then relaxed the other. Longer repeats and other packings weren't searched, so it needn't be the lowest form, and a real film might reconstruct or break up. r²SCAN's relaxation has 0.1 eV of smearing, and k-points that span 40 Å or more. With those it also tried a start with parallel moments and one with mixed signs. No moment of 0.1 μB stayed that lowers the cell by 3 meV, so the final runs start with no spin.", "tests": "Our sums gave free electrons' exact conductance within 1% in one, two and three dimensions, but they can miscount at a node or a small gap, usually upwards, unless the mesh there is very fine. Several metals' bulk conductances are within about 1% of those that a second code, our DFT code, gave by another method, and CoSi's and CuAl2's within 3%. A finer mesh moved most tested bulks' by at most about 1%. In seven films, of Cu, Ru, Mo, NiAl, MoP, CoSi and NbAs, a cutoff of 600 eV, 5 Å more vacuum, denser k-points or a finer mesh for the bands moved r²SCAN's conductance by at most 1.1%, its excess energy by 0.4% and its work function by 0.03 eV (0.7%). ", "lab_check": "The conductance hasn't been checked against measurements. The work functions missed our check, on 24 clean faces of ten elements, in films of 1.5 nm or more, against Derry, Kern and Worth's recommended values (as arXiv:1902.07811 quotes them). On average r²SCAN's were 0.28 eV (5.9%) off, PBEsol's 0.20 eV (4.2%) and RPBE's 0.41 eV (8.7%), mostly too low, where our mark was 5%. Their changes between faces were 38 to 43% off, against a mark of 35%, though about 89% had the right sign.", "results": {"r²SCAN": {"ballistic_conductance_along": {"[10-1]": {"in_quanta_of_2e2_over_h_per_nm_of_width": 9.03, "per_area_of_the_cross_section_per_fOhm_m2": 0.941, "the_bulk's_per_fOhm_m2": 1.03, "over_the_bulk's": 0.916, "quanta_with_the_chemical_potential_shifted_by_eV": {"-0.2": 8.82, "-0.1": 8.08, "+0.1": 9.17, "+0.2": 8.86}, "conductivity_over_the_bulk's_if_all_states_had_one_lifetime": 0.66}, "[1-21]": {"in_quanta_of_2e2_over_h_per_nm_of_width": 9.03, "per_area_of_the_cross_section_per_fOhm_m2": 0.941, "the_bulk's_per_fOhm_m2": 1.05, "over_the_bulk's": 0.898, "quanta_with_the_chemical_potential_shifted_by_eV": {"-0.2": 8.89, "-0.1": 8.18, "+0.1": 9.09, "+0.2": 8.76}, "conductivity_over_the_bulk's_if_all_states_had_one_lifetime": 0.66}}, "density_of_states_at_the_chemical_potential_per_eV_and_atom_of_the_conductor": 0.561, "the_bulk's_density_of_states": 0.391, "work_function_eV": 4.42, "excess_energy_eV_per_atom": 0.328, "excess_energy_per_nominal_surface_J_m2": 1.67}, "PBEsol": {"lengths_scaled_by": 1.0003, "ballistic_conductance_along": {"[10-1]": {"in_quanta_of_2e2_over_h_per_nm_of_width": 9.57, "per_area_of_the_cross_section_per_fOhm_m2": 0.997, "the_bulk's_per_fOhm_m2": 1.03, "over_the_bulk's": 0.967, "quanta_with_the_chemical_potential_shifted_by_eV": {"-0.2": 9.42, "-0.1": 8.36, "+0.1": 9.52, "+0.2": 9.23}, "conductivity_over_the_bulk's_if_all_states_had_one_lifetime": 0.702}, "[1-21]": {"in_quanta_of_2e2_over_h_per_nm_of_width": 9.52, "per_area_of_the_cross_section_per_fOhm_m2": 0.992, "the_bulk's_per_fOhm_m2": 1.05, "over_the_bulk's": 0.945, "quanta_with_the_chemical_potential_shifted_by_eV": {"-0.2": 9.53, "-0.1": 8.47, "+0.1": 9.37, "+0.2": 9.06}, "conductivity_over_the_bulk's_if_all_states_had_one_lifetime": 0.702}}, "density_of_states_at_the_chemical_potential_per_eV_and_atom_of_the_conductor": 0.588, "the_bulk's_density_of_states": 0.401, "work_function_eV": 4.38, "excess_energy_eV_per_atom": 0.333, "excess_energy_per_nominal_surface_J_m2": 1.69}, "RPBE": {"lengths_scaled_by": 1.0186, "ballistic_conductance_along": {"[10-1]": {"in_quanta_of_2e2_over_h_per_nm_of_width": 9.74, "per_area_of_the_cross_section_per_fOhm_m2": 0.997, "the_bulk's_per_fOhm_m2": 0.997, "over_the_bulk's": 1.0, "quanta_with_the_chemical_potential_shifted_by_eV": {"-0.2": 9.62, "-0.1": 8.66, "+0.1": 9.76, "+0.2": 9.06}, "conductivity_over_the_bulk's_if_all_states_had_one_lifetime": 0.742}, "[1-21]": {"in_quanta_of_2e2_over_h_per_nm_of_width": 9.66, "per_area_of_the_cross_section_per_fOhm_m2": 0.988, "the_bulk's_per_fOhm_m2": 1.01, "over_the_bulk's": 0.974, "quanta_with_the_chemical_potential_shifted_by_eV": {"-0.2": 9.78, "-0.1": 8.77, "+0.1": 9.59, "+0.2": 8.94}, "conductivity_over_the_bulk's_if_all_states_had_one_lifetime": 0.742}}, "density_of_states_at_the_chemical_potential_per_eV_and_atom_of_the_conductor": 0.623, "the_bulk's_density_of_states": 0.425, "work_function_eV": 4.26, "excess_energy_eV_per_atom": 0.284, "excess_energy_per_nominal_surface_J_m2": 1.39}}, "agreement_on_the_conductance_per_area": {"[10-1]": {"range_across_methods_as_percent_of_their_mean": 6, "it_is": "within 3% of the bulk's in at least one method"}, "[1-21]": {"range_across_methods_as_percent_of_their_mean": 5, "it_is": "within 3% of the bulk's in at least one method"}}, "inside_the_film": {"about": "In r²SCAN. The shares of the conductance along [10-1] weigh each state by its projections on the atoms' spheres, which favour d orbitals.", "layers": 9, "spacings_of_the_top_layers_in_the_bulk_and_here_A": [[0.826, 0.832], [0.826, 0.69], [0.826, 0.928]], "percent_of_the_conductance_by_layer_from_the_top": [["Al", 3.7], ["Ni", 18.9], ["Al", 2.3], ["Ni", 24.2], ["Al", 1.8], ["Ni", 24.2], ["Al", 2.3], ["Ni", 18.9], ["Al", 3.7]]}, "structure_in_r²SCAN": {"repeat_A": [[4.0469, 0.0, 0.0], [2.0235, 3.5047, 0.0]], "currents'_directions": {"[10-1]": [1.0, 0.0, 0.0], "[1-21]": [0.0, -1.0, 0.0]}, "atoms_A": [["Al", 2.023, 1.168, 7.546], ["Ni", 4.047, 2.336, 8.378], ["Al", 0.0, 0.0, 9.068], ["Ni", 2.023, 1.168, 9.996], ["Al", 4.047, 2.336, 10.8], ["Ni", 0.0, 0.0, 11.604], ["Al", 2.023, 1.168, 12.532], ["Ni", 4.047, 2.336, 13.222], ["Al", 0.0, 0.0, 14.054]]}, "run_times": ["r²SCAN relaxation of a bulk crystal, in VASP, 4 runs (1 to 2 atoms): 11 to 28 s each on 16 vCPUs (AMD EPYC).", "r²SCAN bands of a bulk crystal, in VASP (2 atoms): 209 s on 16 vCPUs (AMD EPYC).", "PBEsol relaxation of a bulk crystal, in VASP, 4 runs (1 to 2 atoms): 6 to 8 s each on 16 vCPUs (AMD EPYC).", "PBEsol bands of a bulk crystal, in VASP (2 atoms): 84 s on 16 vCPUs (AMD EPYC).", "RPBE relaxation of a bulk crystal, in VASP, 4 runs (1 to 2 atoms): 6 to 10 s each on 16 vCPUs (AMD EPYC).", "RPBE bands of a bulk crystal, in VASP (2 atoms): 85 s on 16 vCPUs (AMD EPYC).", "PBEsol relaxation of a film, in VASP, 2 runs (9 atoms): 65 to 204 s each on 16 vCPUs (AMD EPYC).", "r²SCAN relaxation of a film, in VASP (9 atoms): 140 s on 16 vCPUs (AMD EPYC).", "r²SCAN single point of a film, in VASP, 2 runs (9 atoms): 204 to 279 s each on 16 vCPUs (AMD EPYC, Intel Xeon).", "r²SCAN bands of a film, in VASP (9 atoms): 1,631 s on 16 vCPUs (Intel Xeon).", "r²SCAN single point of a bulk crystal, in VASP, 2 runs (1 to 2 atoms): 20 to 50 s each on 16 vCPUs (AMD EPYC, Intel Xeon).", "PBEsol bands of a film, in VASP (9 atoms): 1,213 s on 16 vCPUs (Intel Xeon).", "PBEsol single point of a bulk crystal, in VASP, 2 runs (1 to 2 atoms): 5 to 26 s each on 16 vCPUs (AMD EPYC, Intel Xeon).", "RPBE bands of a film, in VASP (9 atoms): 677 s on 16 vCPUs (Intel Xeon).", "RPBE single point of a bulk crystal, in VASP, 2 runs (1 to 2 atoms): 25 to 37 s each on 16 vCPUs (AMD EPYC, Intel Xeon)."]}